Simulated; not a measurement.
{"formula": "EuMo2Ge2N", "space_group": "P4/mmm", "property": "orbital make-up of the electronic states", "method": {"name": "r²SCAN, with Löwdin's projections of the states", "program": "our DFT code", "known_error": "In our tests on 61 crystals, our DFT code and VASP agreed within 0.05 eV on a centre and 1 point on a share nine times in ten, but another choice of orbitals often changes a share by 10 to 60% of itself, and typically moves a centre by 0.1 eV, or by 0.3 for an early metal's d and 0.7 for a metal's p."}, "notes": ["Our DFT code projects the states on free atoms' orbitals, made orthogonal by Löwdin's method, and our own script averages over energy, so counts and shares are approximate.", "A shell's centre is the mean energy of the middle 80% of its filled states, over all its element's atoms, and its marks are the means around their 10% and 90% points. Its count includes its share of the bonds, so a formally empty shell has one too.", "What a shell has below the lowest energy that is counted, as in the 2s bands of N, O and F, is left out, so its count can be short.", "Energies are from the Fermi level, and states are counted down to −12 eV, or −17 for Ge 4s. A shell may have gaps between its marks, so its centre is a mean and needn't be a level. Weight in a distant band can pull a mark far out, and the centre too.", "Densities of states are of both spins, and are converged to about 5%, except beside narrow peaks and in dips. Those at the Fermi level are averaged over about 0.1 eV, so beside a steep edge they take in its tail.", "The rest of the states lies in shells that aren't named, such as most elements' outer s, or in no orbital, as between the atoms. Most metals' empty p shells aren't projected on, so their neighbours' counts and shares take in part of that weight.", "The d shell of Eu is wide enough to take in part of the neighbours' states, so its weight in the filled states and at the Fermi level can be too high.", "These states are calculated without spin–orbit coupling, which would split Eu 4f.", "The remaining notes are on the crystal's structure and ground state.", "r²SCAN puts Eu's filled 4f levels too high, which narrows the gap of a compound of divalent Eu or closes it, and its volume can be 5% too small. It also binds trivalent Eu too weakly, by about 0.6 eV for each Eu atom beyond its usual error, in our test against measurement.", "r²SCAN can choose the wrong magnetic order in a metal."], "values": {"filled_shells": {"Eu 5d": {"electrons_per_atom": 1.7, "centre_eV": -3.8, "lower_mark_eV": -9.7, "upper_mark_eV": -0.8}, "Eu 4f": {"electrons_per_atom": 6.8, "centre_eV": -0.52, "lower_mark_eV": -0.7, "upper_mark_eV": -0.4}, "Mo 4d": {"electrons_per_atom": 5.0, "centre_eV": -2.99, "lower_mark_eV": -6.7, "upper_mark_eV": -0.5}, "Ge 4s": {"electrons_per_atom": 1.2, "centre_eV": -9.53, "lower_mark_eV": -10.9, "upper_mark_eV": -5.8}, "Ge 4p": {"electrons_per_atom": 2.7, "centre_eV": -3.44, "lower_mark_eV": -6.5, "upper_mark_eV": -1.3}, "N 2p": {"electrons_per_atom": 4.0, "centre_eV": -5.54, "lower_mark_eV": -7.1, "upper_mark_eV": -3.1}}, "states_at_the_fermi_level_per_eV_per_atom": 0.64, "mean_states_per_eV_per_atom_in_ranges_from_the_fermi_level": {"−1.5 to 0 eV": 1.18, "−0.3 to 0 eV": 0.64, "0 to 0.3 eV": 0.6, "0 to 1.5 eV": 0.63}, "shares_at_the_fermi_level_percent": {"Mo 4d": 54, "Eu 4f": 18, "Ge 4p": 13, "Eu 5d": 8, "N 2p": 4, "Ge 4s": 1, "the rest": 2}, "states_at_the_fermi_level_per_eV_per_atom_of_its_element": {"Eu 5d": 0.31, "Eu 4f": 0.69, "Mo 4d": 1.04, "Ge 4s": 0.016, "Ge 4p": 0.25, "N 2p": 0.15}}, "structure": {"cell": {"a": 4.165, "c": 5.695}, "sites": [["Eu", "1a", 0, 0, 0], ["Mo", "2e", 0, 0.5, 0.5], ["Ge", "2h", 0.5, 0.5, 0.2143], ["N", "1b", 0, 0, 0.5]], "relaxed_in": "r²SCAN", "starting_structure": "a calculated one, made by putting other elements into a structure from the Materials Project or the Crystallography Open Database and relaxing it with the learned potential PET-OMat"}, "ground_state": {"method": "r²SCAN", "program": "our DFT code", "energy_above_hull_meV_per_atom": 4, "magnetic_order": "ferromagnetic"}, "notes_on_the_results": {"notes": ["Within 1.5 eV of the Fermi level the density of states, per eV and atom and averaged over about 0.1 eV, is highest (4.45) at −0.50 eV. It stays above half of that from −0.62 to −0.38 eV. Within 1.5 eV of the Fermi level it is lowest (0.45) at −1.25 eV."]}, "run_times": {"this_property": ["Our DFT code, r²SCAN single point with density of states (6 atoms, 486 k-points, 3,072-point k-mesh for the density of states, spin-polarised): 17 s on 16 vCPUs (AMD EPYC)."]}}